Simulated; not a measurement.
{"formula": "CeIBr", "space_group": "P6_3/mmc", "property": "electric field gradients and quadrupole couplings", "method": {"name": "r²SCAN+rVV10", "program": "dft", "known_error": "These runs use the DFT code's usual PAW data, as the ground state did."}, "notes": ["The gradients are for atoms at rest. Vzz is the tensor's principal value of largest size. A coupling is the size of eQVzz/h, for the isotope's tabulated quadrupole moment Q (Stone, IAEA, INDC(NDS)-0833, 2021). A site's number counts its element's sites in the structure's order.", "Spin–orbit coupling is left out, which can move the gradients at and beside Ce and I. In our tests it moved some heavy elements' by next to nothing, and Bi's in Bi₂Se₃ by over half.", "The gradients are those of the magnetic state, whose order, uneven filling of the orbitals or slight distortion can give a site a gradient or an asymmetry that the structure's symmetry forbids. Where it makes a site's atoms differ, the largest is given. An NQR line leaves out the hyperfine field of that order, which would split it.", "The remaining notes are on the crystal's structure and ground state.", "r²SCAN leaves the 4f electron of trivalent Ce at the Fermi level, which can make an insulator a metal. A partly filled 4f shell has several states in r²SCAN, and a calculation can end in one that is up to 0.1 eV per atom above the lowest.", "Without a U, r²SCAN+rVV10 can turn an insulating oxide or halide with moments into a metal.", "r²SCAN+rVV10 can give a metal moments that are too large, or that the real one lacks, and can choose the wrong order."], "caution": "Some of these results are doubtful; see the notes after them.", "values": {"sites": {"Ce1": {"Vzz_1e21_V_per_m2": null}, "Ce2": {"Vzz_1e21_V_per_m2": null}, "I": {"Vzz_1e21_V_per_m2": 6.51, "asymmetry": 0.07, "isotope": "127I", "quadrupole_coupling_size_MHz": 108, "highest_NQR_line_MHz": 32.5}, "Br": {"Vzz_1e21_V_per_m2": -0.94, "asymmetry": 0.02, "Vzz_axis": "at 37° to its shortest bond (to Ce)", "isotope": "79Br", "quadrupole_coupling_size_MHz": 7.02, "highest_NQR_line_MHz": 3.51}}}, "structure": {"cell": {"a": 4.135, "c": 29.242}, "sites": [["Ce", "2a", 0, 0, 0], ["Ce", "2c", "1/3", "2/3", 0.25], ["I", "4f", "1/3", "2/3", 0.0738], ["Br", "4e", 0, 0, 0.1858]], "relaxed_in": "r²SCAN+rVV10", "starting_structure": "a calculated one, made by putting other elements into a structure from the Materials Project or the Crystallography Open Database and relaxing it with the learned potential PET-OMat"}, "ground_state": {"method": "r²SCAN+rVV10", "program": "dft", "energy_above_hull_meV_per_atom": 39, "magnetic_order": "ferrimagnetic", "kind_of_order_is_decided_in_this_method": false}, "notes_on_the_results": {"notes": ["In 10²¹ V/m², Vzz comes out as −4.06 (asymmetry 0.01) at Ce1 and +1.83 (asymmetry 0.61) at Ce2. That isn't given as a value, since the f shell may be partly filled, and this calculation can't be relied on for which of its orbitals are filled.", "Among the atoms of Br, Vzz lies along 2 different directions.", "At I, a coarser mesh of k-points may change the gradient by up to a quarter, or by 0.04 × 10²¹ V/m² where it is small.", "The remaining notes are on the crystal's structure and ground state.", "The magnetic order is undecided, since the states that were compared may fill their orbitals differently.", "A distortion to a lower symmetry strains the crystal by up to 0.4% and shifts atoms by up to 0.01 Å, which is averaged out in the structure that is given.", "The ground state leaves out spin–orbit coupling, which would change its few states at the Fermi level."]}, "run_times": {"this_property": ["r²SCAN+rVV10 single point with electric field gradients, 3 runs (24 atoms, 252 k-points, spin-polarised): 3.2 to 6.0 min each on 16 vCPUs (Intel Xeon), summing to 15 min.", "r²SCAN+rVV10 search for the lowest filling of the orbitals with electric field gradients (24 atoms, 252 k-points, spin-polarised): 20 min on 16 vCPUs (Intel Xeon).", "r²SCAN+rVV10 single point with electric field gradients on a coarser k-mesh as a check, 3 runs (24 atoms, 120 k-points, spin-polarised): 3.9 to 7.5 min each on 16 vCPUs (Intel Xeon), summing to 18 min.", "r²SCAN+rVV10 search for the lowest filling of the orbitals with electric field gradients on a coarser k-mesh as a check (24 atoms, 120 k-points, spin-polarised): 12 min on 16 vCPUs (Intel Xeon).", "Together these used 17 vCPU-hours."]}}